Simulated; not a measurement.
{"formula": "Cs2Li2BaBr6", "space_group": "C2/m", "property": "refractive index and optical absorption", "method": {"name": "r²SCAN+rVV10 by independent particles, moved to HSE06's gap, without excitons, local fields, phonons or spin–orbit coupling", "program": "dft", "known_error": "In our tests on 54 crystals with direct gaps over 1.2 eV, it missed the refractive index measured below the gap by 3% on average, while Abbe numbers were about a quarter too high, and absorption near the edge was often only half the measured."}, "notes": ["The onsets rest on HSE06's gap, which is too narrow in such halides, and leave out excitons, which lower a real edge and so take back part of that error. In our tests on five, that gap lay from 1.5 eV under the measured edge of absorption to 0.3 above it.", "The remaining notes are on the crystal's structure and ground state.", "The gap of a halide in r²SCAN+rVV10 is typically 25 to 35% too narrow, by our tests."], "values": {"refractive_index_at_long_wavelengths": 1.65, "electronic_permittivity": 2.72, "refractive_index_at_589_nm": 1.67, "refractive_index_at_589_nm_by_polarisation": {"along b": 1.67, "at 30° from a": 1.67, "at 56° from c": 1.69}, "birefringence_at_long_wavelengths": 0.021, "birefringence_at_589_nm": 0.023, "abbe_number": 36, "onset_of_direct_absorption_at_1_per_μm_eV": 5.69, "onset_above_band_gap_eV": 0.21, "onset_of_direct_absorption_at_10_per_μm_eV": 6.43, "direct_absorption_at_589_nm_per_μm": 0, "efficiency_of_an_ideal_solar_cell_0.5_μm_thick_by_direct_absorption_percent": 0.0}, "structure": {"cell": {"a": 13.78, "b": 7.979, "c": 8.596, "beta": 116.14}, "sites": [["Cs", "4i", 0.2148, 0, 0.686], ["Li", "4i", 0.4452, 0, 0.2713], ["Ba", "2a", 0, 0, 0], ["Br", "4i", 0.2529, 0, 0.1317], ["Br", "8j", 0.0531, 0.253, 0.3136]], "relaxed_in": "r²SCAN+rVV10", "starting_structure": "a calculated one from the Alexandria database"}, "ground_state": {"method": "r²SCAN+rVV10", "program": "dft", "energy_above_hull_meV_per_atom": 88, "magnetic_order": "none"}, "notes_on_the_results": {"notes": ["Every transition is moved up by 0.66 eV, which makes the least direct gap 5.50 eV, as in HSE06. The band gap in HSE06 is 5.48 eV, and without phonons nothing is absorbed between the two.", "The transition across r²SCAN+rVV10's least direct gap, at Γ, is forbidden or nearly so: its Kane energy 2|p|²/m is under 0.01 eV. The first transition at that point whose mean Kane energy is 1 eV or more lies 0.09 eV higher.", "Some polarisation reaches 1 per μm at 5.61 eV, and at 5.90 eV all of them do, a spread of 0.29 eV. The first polarisation lies along b and the last at 38° from a, 90° apart.", "Up to 13 eV, the mean ε₂, smoothed by 0.1 eV, has peaks of 3.6 at 7.3 eV and 3.4 at 9.6 eV."]}, "run_times": {"this_property": ["HSE06 single point with band energies (11 atoms, 16 k-points, bands at 3 k-points): 19 s on 16 vCPUs (Intel Xeon).", "r²SCAN+rVV10 single point with independent-particle optics (11 atoms, 48 k-points, 115 bands, k·p interpolation between the k-points): 1.7 min on 4 vCPUs (Intel Xeon).", "r²SCAN+rVV10 single point with independent-particle optics (11 atoms, 48 k-points, 1 k-point for the optics, 43 empty bands): 60 s on 4 vCPUs (Intel Xeon).", "Together these used 16 vCPU-minutes."]}}